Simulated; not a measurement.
{"formula": "C10H8N2O4S", "space_group": "P-1", "property": "electric field gradients and quadrupole couplings", "method": {"name": "r²SCAN+rVV10", "program": "dft", "known_error": "In our tests on 74 crystals, 83 quadrupole couplings of various elements lay typically 10% from the measured ones, and within 25% four times in five, though small ones can be far off."}, "notes": ["The gradients are for atoms at rest. Vzz is the tensor's principal value of largest size. A coupling is the size of eQVzz/h, for the isotope's tabulated quadrupole moment Q (Stone, IAEA, INDC(NDS)-0833, 2021). A site's number counts its element's sites in the structure's order.", "Our tests had no ²H, and no ¹⁴N in a molecule. Where water or a CH₃, NH₃ or NH₄ group turns, a measured coupling is an average, and can be far smaller.", "The remaining notes are on the crystal's structure and ground state.", "In a crystal of molecules, the gap in r²SCAN+rVV10 was typically 35 to 45% narrower than by G₀W₀ in our tests."], "caution": "Some of these results are doubtful; see the notes after them.", "values": {"sites": {"C1": {"Vzz_1e21_V_per_m2": 4.42, "asymmetry": 0.06}, "C2": {"Vzz_1e21_V_per_m2": -3.44, "asymmetry": 0.86}, "C3": {"Vzz_1e21_V_per_m2": 3.08, "asymmetry": 0.09}, "C4": {"Vzz_1e21_V_per_m2": 3.27, "asymmetry": 0.15}, "C5": {"Vzz_1e21_V_per_m2": 2.83, "asymmetry": 0.34}, "C6": {"Vzz_1e21_V_per_m2": 2.58, "asymmetry": 0.28}, "C7": {"Vzz_1e21_V_per_m2": -3.45, "asymmetry": 0.86}, "C8": {"Vzz_1e21_V_per_m2": 2.54, "asymmetry": 0.13}, "C9": {"Vzz_1e21_V_per_m2": 3.2, "asymmetry": 0.16}, "C10": {"Vzz_1e21_V_per_m2": -2.74, "asymmetry": 0.14}, "H1": {"Vzz_1e21_V_per_m2": 2.82, "asymmetry": 0.03, "isotope": "2H", "quadrupole_coupling_size_MHz": 0.195, "highest_NQR_line_MHz": 0.148}, "H2": {"Vzz_1e21_V_per_m2": 2.85, "asymmetry": 0.04, "isotope": "2H", "quadrupole_coupling_size_MHz": 0.197, "highest_NQR_line_MHz": 0.15}, "H3": {"Vzz_1e21_V_per_m2": 2.68, "asymmetry": 0.09, "isotope": "2H", "quadrupole_coupling_size_MHz": 0.185, "highest_NQR_line_MHz": 0.143}, "H4": {"Vzz_1e21_V_per_m2": 2.79, "asymmetry": 0.04, "isotope": "2H", "quadrupole_coupling_size_MHz": 0.193, "highest_NQR_line_MHz": 0.147}, "H5": {"Vzz_1e21_V_per_m2": 1.3, "asymmetry": 0.29, "isotope": "2H", "quadrupole_coupling_size_MHz": 0.09, "highest_NQR_line_MHz": 0.074}, "H6": {"Vzz_1e21_V_per_m2": 2.89, "asymmetry": 0.05, "isotope": "2H", "quadrupole_coupling_size_MHz": 0.2, "highest_NQR_line_MHz": 0.152}, "H7": {"Vzz_1e21_V_per_m2": 2.87, "asymmetry": 0.07, "isotope": "2H", "quadrupole_coupling_size_MHz": 0.198, "highest_NQR_line_MHz": 0.152}, "H8": {"Vzz_1e21_V_per_m2": 2.74, "asymmetry": 0.05, "isotope": "2H", "quadrupole_coupling_size_MHz": 0.19, "highest_NQR_line_MHz": 0.145}, "O1": {"Vzz_1e21_V_per_m2": -10.7, "asymmetry": 0.84, "isotope": "17O", "quadrupole_coupling_size_MHz": 6.63, "highest_NQR_line_MHz": 1.8}, "O2": {"Vzz_1e21_V_per_m2": -21.5, "asymmetry": 0.81, "isotope": "17O", "quadrupole_coupling_size_MHz": 13.3, "highest_NQR_line_MHz": 3.63}, "O3": {"Vzz_1e21_V_per_m2": -21.6, "asymmetry": 0.77, "isotope": "17O", "quadrupole_coupling_size_MHz": 13.4, "highest_NQR_line_MHz": 3.68}, "O4": {"Vzz_1e21_V_per_m2": -13.8, "asymmetry": 0.32, "isotope": "17O", "quadrupole_coupling_size_MHz": 8.53, "highest_NQR_line_MHz": 2.51}, "N1": {"Vzz_1e21_V_per_m2": -2.82, "asymmetry": 0.55, "Vzz_axis": "towards a neighbouring H", "isotope": "14N", "quadrupole_coupling_size_MHz": 1.39, "highest_NQR_line_MHz": 1.24}, "N2": {"Vzz_1e21_V_per_m2": -1.86, "asymmetry": 0.43, "Vzz_axis": "at 62° to its shortest bond (to O)", "isotope": "14N", "quadrupole_coupling_size_MHz": 0.919, "highest_NQR_line_MHz": 0.789}, "S": {"Vzz_1e21_V_per_m2": 16.2, "asymmetry": 0.46, "isotope": "33S", "quadrupole_coupling_size_MHz": 27.2, "highest_NQR_line_MHz": 14.1}}}, "structure": {"cell": {"a": 5.999, "b": 6.955, "c": 13.151, "alpha": 78.37, "beta": 81.15, "gamma": 69.71}, "sites": [["C", "2i", 0.0217, 0.0308, 0.2696], ["C", "2i", 0.0474, 0.215, 0.5842], ["C", "2i", 0.115, 0.0904, 0.6776], ["C", "2i", 0.2229, 0.0252, 0.3117], ["C", "2i", 0.2331, 0.6512, 0.0995], ["C", "2i", 0.2472, 0.545, 0.2023], ["C", "2i", 0.2819, 0.899, 0.4056], ["C", "2i", 0.4369, 0.7025, 0.0638], ["C", "2i", 0.4608, 0.5808, 0.6531], ["C", "2i", 0.4575, 0.5215, 0.2417], ["H", "2i", 0.0269, 0.8725, 0.8044], ["H", "2i", 0.0864, 0.6892, 0.0523], ["H", "2i", 0.1456, 0.3122, 0.5381], ["H", "2i", 0.1095, 0.489, 0.2483], ["H", "2i", 0.1999, 0.6855, 0.5282], ["H", "2i", 0.2698, 0.0914, 0.7098], ["H", "2i", 0.3323, 0.118, 0.2727], ["H", "2i", 0.433, 0.8845, 0.4457], ["O", "2i", 0.2723, 0.555, 0.6339], ["O", "2i", 0.3118, 0.1732, 0.0568], ["O", "2i", 0.3407, 0.8574, 0.8993], ["O", "2i", 0.4203, 0.3185, 0.405], ["N", "2i", 0.1474, 0.7833, 0.4546], ["N", "2i", 0.4905, 0.802, 0.9627], ["S", "2i", 0.3587, 0.3723, 0.8462]], "relaxed_in": "r²SCAN+rVV10", "starting_structure": "a measured one from the Crystallography Open Database"}, "ground_state": {"method": "r²SCAN+rVV10", "program": "dft", "energy_above_hull_meV_per_atom": 364, "magnetic_order": "none"}, "notes_on_the_results": {"notes": ["By Löwdin's projections, N1's p orbital along the axis of Vzz holds 1.38 electrons, and the two across it 1.26 each on average; N2's p orbital along the axis of Vzz holds 1.12 electrons, and the two across it 1.07 each on average. These counts move charge from anions to cations, so they compare only between sites with like neighbours, and to about 0.03 electron. In our tests an imbalance of under 0.2 electron followed the gradient poorly.", "Where the asymmetry is near 1, Vzz's sign and axis say little.", "The remaining notes are on the crystal's structure and ground state.", "Its volume ends 8% smaller than in the measured structure from which it began. The calculation leaves out thermal and zero-point expansion."]}, "run_times": {"this_property": ["r²SCAN+rVV10 single point with electric field gradients (50 atoms, 96 k-points): 42 s on 16 vCPUs (Intel Xeon).", "r²SCAN+rVV10 single point (50 atoms, 96 k-points): 60 s on 16 vCPUs (Intel Xeon).", "Together these used 27 vCPU-minutes."]}}